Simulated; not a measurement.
{"material": "amorphous Hf₇₄Ti₁₄La₁₂ oxide", "nominal_atomic_percent": {"Hf": 25.17, "La": 4.08, "O": 65.99, "Ti": 4.76}, "how_its_cells_were_made": "The learned potential PET-MAD-S 1.6 cooled 6 melts of about 100 atoms (starting temperature 4200 to 4400 K) at 92 to 97 K/ps, with its pressure corrected to DFT's, to 45% of their starting temperature, and then to 300 K in a few ps. VASP, in r²SCAN+rVV10 without spin, then relaxed each glass's atoms and volume at 0 K. Springs kept the hot anions from pairing. So fast a quench leaves more disorder than a real glass has, and the composition may really crystallise or unmix.", "cell": "Number 3 of 6. One cell's values scatter about the glass's.", "atoms_in_the_cell": {"Hf": 25, "La": 4, "O": 64, "Ti": 4}, "structure": {"method": "A learned potential's quench, last relaxed in r²SCAN+rVV10 by our DFT code.", "cubic_cell_side_angstrom": 10.794, "positions_angstrom": {"Hf": [[4.23, 0.33, 1.51], [3.92, 8.64, 10.41], [2.58, 2.82, 2.77], [0.26, 5.77, 1.47], [8.3, 3.63, 10.27], [5.66, 4.95, 7.01], [8.61, 5.84, 7.52], [9.64, 2.95, 2.19], [7.97, 2.88, 5.0], [5.24, 8.14, 7.51], [9.75, 10.74, 3.43], [9.9, 0.81, 9.53], [4.46, 2.08, 6.32], [2.43, 0.08, 8.61], [2.57, 10.74, 4.74], [5.9, 3.35, 1.92], [2.93, 8.16, 2.9], [1.1, 3.23, 9.66], [1.08, 10.52, 0.93], [8.64, 8.93, 6.73], [0.48, 7.76, 9.15], [4.74, 2.64, 9.63], [6.5, 6.43, 10.78], [10.59, 0.4, 6.43], [4.05, 5.59, 4.43]], "La": [[7.65, 5.94, 3.61], [6.25, 10.51, 4.43], [7.26, 0.05, 0.61], [0.29, 7.14, 4.97]], "O": [[10.16, 2.75, 10.65], [5.62, 3.05, 7.85], [8.6, 1.62, 3.51], [9.74, 2.32, 6.01], [9.64, 4.13, 8.53], [10.62, 7.44, 0.26], [5.95, 1.03, 2.4], [8.63, 7.15, 5.73], [0.88, 3.78, 2.24], [4.0, 10.04, 3.32], [7.6, 4.32, 6.52], [4.28, 0.1, 5.85], [1.28, 6.85, 7.45], [3.14, 10.62, 10.56], [10.23, 5.19, 6.28], [8.25, 9.59, 2.57], [4.04, 2.41, 1.4], [6.3, 1.79, 5.53], [9.21, 4.14, 3.81], [0.86, 9.66, 9.27], [3.49, 1.72, 8.16], [7.79, 2.66, 1.25], [1.22, 1.21, 10.23], [6.46, 5.39, 1.7], [9.27, 10.55, 7.92], [4.53, 7.19, 3.4], [9.71, 6.99, 2.68], [9.33, 4.75, 1.06], [5.24, 9.42, 0.94], [1.53, 4.08, 7.77], [1.78, 10.79, 6.7], [5.65, 7.91, 9.49], [7.79, 7.77, 0.69], [0.55, 0.52, 4.54], [1.15, 5.18, 10.49], [7.75, 5.49, 9.5], [6.67, 3.66, 3.67], [2.27, 0.78, 2.26], [10.53, 1.12, 1.93], [4.01, 5.32, 8.55], [6.57, 9.2, 6.53], [4.34, 6.47, 0.37], [3.0, 3.6, 10.23], [2.05, 8.77, 4.54], [8.7, 10.47, 5.27], [4.08, 6.79, 6.55], [6.04, 3.86, 10.56], [3.78, 9.35, 8.42], [9.42, 7.6, 8.27], [3.03, 2.04, 4.6], [2.43, 7.29, 9.72], [2.13, 5.59, 5.27], [4.04, 4.1, 6.05], [10.57, 9.09, 6.14], [6.66, 6.64, 7.53], [5.41, 1.03, 10.47], [5.89, 5.66, 5.11], [2.41, 8.86, 1.13], [0.32, 1.79, 8.06], [8.12, 1.67, 9.6], [1.66, 6.57, 2.74], [0.09, 9.37, 2.37], [9.68, 10.18, 0.14], [3.99, 4.23, 3.0]], "Ti": [[9.37, 8.38, 1.48], [3.13, 5.6, 10.14], [2.52, 5.63, 7.04], [10.58, 3.63, 7.05]]}}, "density": {"method": "The volume that VASP's r²SCAN+rVV10 gave after the learned potential's quench.", "known_error": "It was 4% from the measured density (root mean square) in 45 oxide glasses and dense films.", "g_per_cm3": 8.23}, "thermal_conductivity": {"method": "Calculated by the harmonic theory of Allen and Feldman, in r²SCAN+rVV10 without spin, by our plane-wave PAW DFT code. That relaxed the cell's atoms again at its volume, to 0.003 eV/Å, and found its force constants by perturbation theory, at 500 eV and Γ. They were interpolated to 4×4×4 wavevectors, with the long-ranged forces of the Born charges. A mode's diffusivity sums its couplings to the others by the heat flux, and we gave that sum's delta function a Gaussian's standard deviation of 1.1 meV, which is four spacings of the lower half of the modes. The modes have Bose–Einstein statistics, and the structure is frozen at every temperature. Anharmonicity, the long free paths of sound waves, any electrons' heat and a film's interfaces are left out.", "known_error": "It usually reads low, and it failed its check on films. For about 55 bulk oxide glasses at room temperature, it gave a median 0.8 of the measured value, and 0.65 to 1.1 for eight in ten. About a quarter of those were measured as diffusivities, which we multiplied by our own heat capacities. For 19 oxide and nitride films the median was 0.8 too, but that range was 0.5 to 1.6, and it predicted the changes between one laboratory's films no better than assuming none. In–Zn and In–Ga–Zn oxides read 0.45 to 0.75, and no oxide of Hf or Zr could be checked. Other temperatures are nearly unchecked, and the cold values can be much lower still, as Si₃N₄'s was at 100 K.", "at_300_k_w_per_m_k": 0.78, "along_x_y_and_z_at_300_k_w_per_m_k": [0.811, 0.776, 0.754], "by_temperature_w_per_m_k": {"100 K": 0.391, "150 K": 0.535, "200 K": 0.645, "250 K": 0.724, "300 K": 0.78, "400 K": 0.851, "500 K": 0.889, "600 K": 0.913}}, "dielectric_response": {"method": "Perturbation theory in r²SCAN+rVV10 by our DFT code, on a shifted 2×2×2 mesh, with the ions' part from the harmonic modes at Γ. One soft mode can dominate that part in a cell.", "known_error": "These weren't themselves checked against measurements. In 356 oxide cells both constants were a median 2% above those of a method in VASP, whose static constant erred by about 25% against measured oxides. That one was 1.6 to 1.8 times too high for five of nine films with much La or Zr, and only 0.4 to 0.6 of the four highest measured constants, those of Nb₂O₅, SrTa₂O₆, LaLuO₃ and a bismuth borate.", "electronic_dielectric_constant": 4.36, "static_dielectric_constant": 19.0, "mean_born_charges_e": {"Hf": 4.95, "La": 4.32, "O": -2.49, "Ti": 4.6}}, "run_times": ["r²SCAN+rVV10 relaxation, perturbation theory with a field and Allen–Feldman sums in our DFT code (97 atoms): 869 s on 16 vCPUs (AMD EPYC)."]}